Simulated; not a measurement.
{"formula": "Al2SiO5", "space_group": "Pnma", "property": "surface energy and band edges", "of": {"face": "(1 0 0)", "termination": "2 O, with AlSi at 0.92 Å beneath it as cut"}, "method": {"name": "r²SCAN on a slab, with HSE06 for the band edges that are marked so", "program": "dft", "known_error": "In our tests on ten faces, ionisation energies were on average 0.4 eV off in HSE06 and 0.8 in r²SCAN, and up to 1.1 and 1.7 too low (MgO), and seven faces' affinities 0.3 and 0.4 eV off on average, and up to 0.9 and 1.2; the surface energy is untested."}, "notes": ["The band edges are the crystal's own, and leave out the face's states in the gap.", "The cut isn't flat, but goes round some atoms.", "The cut breaks 9.2 Al–O (1.95 Å) bonds per nm², for the two new faces together.", "The slab is bare and stoichiometric. A learned potential (PET-OMat) chose its cut and starting positions, from which r²SCAN relaxed it, with its middle held. A reconstruction may have been missed.", "The remaining notes are on the crystal's structure and ground state.", "The gap in r²SCAN is typically 20 to 30% too narrow, by our tests."], "structure": {"cell": {"a": 7.68, "b": 5.767, "c": 7.499}, "sites": [["Al", "4a", 0, 0, 0], ["Al", "4c", 0.1549, 0.25, 0.3575], ["Si", "4c", 0.3403, 0.25, 0.8464], ["O", "4c", 0.0017, 0.25, 0.5231], ["O", "4c", 0.0665, 0.25, 0.1431], ["O", "4c", 0.4091, 0.25, 0.6399], ["O", "8d", 0.2227, 0.0143, 0.8742]], "relaxed_in": "r²SCAN", "starting_structure": "a measured one from the Crystallography Open Database", "slab": {"atoms": 96, "thickness_A": 23.0, "surface_cell": {"a": 5.77, "b": 7.5, "gamma": 90.0}}}, "values": {"surface_energy_J_per_m2": 0.77, "ionisation_energy_eV": 9.22, "electron_affinity_eV": 3.26, "ionisation_energy_hse06_eV": 10.08, "electron_affinity_hse06_eV": 3.0, "gap_at_face_eV": 4.98, "filled_surface_states_above_valence_top_eV": 0.98, "tensile_surface_stress_averaged_over_directions_N_per_m": 1.5, "outer_atoms_move_out_from_slab_middle_A": {"O": -0.01}}, "ground_state": {"method": "r²SCAN", "program": "dft", "energy_above_hull_meV_per_atom": 0, "magnetic_order": "none"}, "run_times": {"this_property": ["The learned potential PET-OMat, first guess at the structure, which DFT may not use (32 atoms): 12 s on 4 vCPUs (Intel Xeon).", "The learned potential PET-OMat, screening and relaxations of candidate slabs, 4 runs: from 5.0 min (at most 128 atoms, 1 face) to 16 min (at most 128 atoms, 12 faces) on 16 vCPUs, summing to 36 min.", "r²SCAN relaxation in a fixed cell (64 atoms, 9 k-points, cell with vacuum, 5 steps): 40 s on 4 vCPUs (Intel Xeon 6975P-C).", "r²SCAN relaxation in a fixed cell, 5 runs (cell with vacuum): from 21 s (64 atoms, 9 k-points, 6 steps) to 2.7 min (192 atoms, 6 k-points, 6 steps) on 16 vCPUs (AMD EPYC), summing to 6.0 min.", "r²SCAN single point, 6 runs: from 13 s (32 atoms, 48 k-points) to 80 s (64 atoms, 12 k-points, cell with vacuum) on 4 vCPUs, summing to 3.1 min.", "r²SCAN single point, 6 runs (cell with vacuum): from 19 s (128 atoms, 2 k-points) to 1.8 min (192 atoms, 6 k-points) on 16 vCPUs (AMD EPYC), summing to 4.1 min.", "r²SCAN single point with band energies, 3 runs (cell with vacuum): from 67 s (96 atoms, 12 k-points, bands at 22 k-points) to 3.0 min (192 atoms, 6 k-points, bands at 14 k-points) on 16 vCPUs (AMD EPYC), summing to 5.4 min.", "r²SCAN single point with band energies, 2 runs (32 atoms, bands at 1 k-point): 8 s (16 k-points) and 9 s (36 k-points) on 4 vCPUs (AMD EPYC).", "HSE06 single point with band energies (32 atoms, 16 k-points, bands at 2 k-points): 36 s on 16 vCPUs (AMD EPYC).", "HSE06 single point, 2 runs (64 atoms, 6 k-points, cell with vacuum): 4.9 to 8.9 min each on 16 vCPUs (AMD EPYC).", "HSE06 single point (128 atoms, 2 k-points, cell with vacuum): 32 min on 32 vCPUs (AMD EPYC).", "Together these used 35 vCPU-hours.", "These runs were for 3 cuts of its faces together."]}}